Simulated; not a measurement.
{"material": "amorphous SiO₂/largely crystalline HfO₂ with an oxide layer of 75% Ca and 25% Sc", "family": "dipole layers between amorphous silica and largely crystalline hafnia", "design": {"dopant": "Ca", "codopant": "Sc", "share": 25}, "added_cations_1e14_per_cm2": {"Ca": 5.44, "Sc": 1.81}, "method": "Learned potentials made this structure. NEP89 quenched the two films, and PET-MAD relaxed them, and then, with every mass set to 25 u, melted the middle of the stack at 5000 K, held it at 3200 K for 4.5 ps, cooled it to 1400 K in 9 ps and then to 100 K, and relaxed it. r²SCAN at 500 eV (PAW, Γ point, dipole correction) then relaxed it for up to 12 steps, towards 0.12 eV/Å. Atoms tagged 0 stayed where the potentials put them, and those tagged 2 moved as one body. The undoped stacks' and crystalline oxides' values were calculated beforehand in the DFT code, with the same PAW files. A threshold shift is the vacuum step of a blank, which is the same stack with a layer of HfO₂, less this stack's.", "check_against_measurements": "This method missed its check: for six elements, differences between mean shifts were 0.32 V off, where 0.25 was allowed and predicting no change gives 0.44. That supports a large change's direction, and not its size. The other quantities are unchecked. No measured shift was compared for Ca. Measured with Sc alone, in other stacks: −0.05 V for a whole film of its oxide, with fixed charge taken out (Adachi et al., ECS Transactions 11(4), 157, 2007).", "limits": "There is no silicon channel, gate metal or fixed charge, and the layer was put at the interface by hand. The potentials have no explicit long-range electrostatics. PET-MAD's energies favour large dipoles more than r²SCAN's do, so it probably exaggerates differences between layers. The slab's free faces can set its gap. The melt's height is fixed by an assumed volume for each oxide, which the added thickness mostly repeats.", "note": "This is one small glass. Its step scatters from glass to glass by 0.6 to 1.2 V, depending on the layer, so only the mean of many is a prediction. A state's shares are as the DFT code divides it among the atoms, and another division would give other shares.", "zero_of_the_shifts": "The blank only adds HfO₂ to HfO₂, which should shift nothing, yet its vacuum step lies 0.26 ± 0.05 V from that of the stack with no layer, for an unknown cause. So the zero of these shifts is unsure by about that much, and those from the blank were mostly more negative than the measured ones.", "threshold_shift_of_all_cells_V": {"mean": -0.64, "standard_error": 0.078, "cells": 128, "mean_from_the_stack_with_no_layer": -0.376}, "r2SCAN": {"vacuum_step_hafnia_less_silica_eV": -0.439, "slab_gap_eV": 4.381, "highest_filled_state_shares": {"O": 0.95, "Si": 0.0, "Hf": 0.05, "Ca": 0.0, "Sc": 0.0}, "lowest_empty_state_shares": {"O": 0.48, "Si": 0.05, "Hf": 0.1, "Ca": 0.08, "Sc": 0.29}, "threshold_shift_V": -0.95, "largest_force_left_eV_per_angstrom": 0.119, "dopants": {"Ca": {"effective_coordination_number": 4.76, "oxygen_bond_angstrom": 2.33, "share_of_its_oxygens_on_Si": 0.54, "share_of_its_oxygens_on_Hf": 0.61}, "Sc": {"effective_coordination_number": 4.69, "oxygen_bond_angstrom": 2.068, "share_of_its_oxygens_on_Si": 0.12, "share_of_its_oxygens_on_Hf": 0.88}}, "Si_O_Si_bridges": 42, "oxygens_on_one_Si": 12, "O_O_bonds": 0}, "structure_from_the_learned_potentials": {"cell_angstrom": [10.5, 10.5, 29.0], "elements": "O O O Si O O Si Si O O O O O O Si O O Si Si O O O Si O O Si Si Si Si O O O Si Si O O O O O O O O O Si O Si O O O O O O Si Si Si O Si O Si O Si O O Si O Si Si O O O O O O O Hf O O O Hf O O O Hf O O O O Hf Hf Hf O Hf Hf Hf O Hf Hf O Hf O Hf Hf O O O Hf Hf O O O O O Hf O O O Hf O O O Hf Hf O Hf O Hf Hf O O O O O O O O O Hf O O O O O O O Ca Ca Ca O Sc Sc Ca O O O O O Ca O O Ca O", "tags": "00101011101100111000011000001111010101111000110011001100011111110000110021212221121112122211212111211121221221111212221222212111111222112222121211111111111111111", "positions_angstrom": [[1.993, 1.491, 9.024], [4.124, 2.274, 7.628], [1.627, 3.507, 15.883], [9.264, 4.665, 6.103], [8.482, 9.056, 10.316], [5.684, 2.677, 5.596], [4.504, 9.954, 9.683], [3.885, 4.084, 11.366], [7.931, 1.087, 10.21], [8.797, 4.752, 7.658], [6.095, 5.751, 13.767], [0.978, 5.846, 10.014], [2.145, 7.383, 8.088], [10.11, 0.345, 8.78], [6.323, 5.653, 10.366], [4.721, 4.866, 15.778], [3.429, 3.466, 9.921], [0.971, 0.713, 8.017], [4.201, 2.12, 6.022], [4.209, 0.537, 5.66], [8.827, 8.846, 6.113], [4.292, 2.915, 12.362], [8.64, 10.395, 9.372], [0.707, 1.694, 6.734], [6.186, 9.282, 6.092], [2.077, 8.446, 6.855], [9.853, 7.606, 6.423], [4.667, 9.713, 6.48], [8.83, 0.589, 13.314], [2.445, 4.635, 11.928], [7.013, 7.927, 12.293], [6.581, 4.645, 9.15], [0.854, 7.152, 9.052], [7.235, 6.428, 12.84], [7.365, 2.613, 7.727], [4.882, 5.323, 11.025], [4.688, 10.034, 8.069], [3.475, 8.772, 10.086], [10.407, 5.94, 15.343], [2.324, 7.234, 11.89], [0.878, 8.414, 10.102], [10.065, 7.369, 8.049], [2.804, 2.816, 5.449], [7.881, 3.848, 8.645], [4.11, 0.811, 10.401], [8.434, 2.339, 11.157], [1.689, 9.894, 7.46], [1.978, 3.761, 7.726], [0.25, 5.803, 12.58], [6.504, 7.18, 9.848], [3.549, 8.567, 6.18], [7.71, 10.076, 8.116], [2.188, 8.642, 11.064], [1.498, 5.884, 11.575], [2.926, 2.761, 8.595], [8.186, 3.61, 5.43], [1.425, 3.113, 6.34], [5.92, 9.602, 10.47], [5.492, 6.232, 15.246], [9.58, 1.59, 12.134], [7.021, 8.454, 10.74], [7.27, 2.846, 12.112], [9.837, 9.98, 13.944], [9.964, 5.383, 13.904], [9.304, 6.249, 5.687], [7.235, 2.443, 6.105], [7.643, 9.903, 6.506], [7.726, 0.898, 5.814], [8.798, 3.409, 9.949], [8.752, 1.492, 14.758], [0.268, 4.088, 5.77], [0.856, 7.983, 5.871], [8.326, 4.89, 23.517], [9.638, 8.22, 19.936], [1.782, 3.138, 23.141], [0.343, 0.956, 16.323], [8.324, 1.391, 23.513], [0.31, 10.139, 21.756], [9.697, 8.388, 22.042], [9.486, 1.463, 19.918], [10.33, 8.52, 16.265], [0.308, 3.14, 21.754], [3.149, 6.86, 19.335], [9.204, 6.676, 17.792], [9.286, 4.908, 19.9], [3.033, 10.146, 21.558], [4.31, 8.404, 19.99], [1.782, 10.139, 23.144], [1.783, 6.637, 23.137], [7.033, 6.638, 23.145], [2.115, 8.79, 18.721], [2.994, 2.935, 19.451], [4.449, 8.39, 22.04], [0.226, 1.626, 18.331], [3.077, 8.391, 23.51], [8.038, 10.287, 19.337], [8.1, 6.674, 19.524], [6.831, 6.197, 16.282], [7.029, 3.138, 23.142], [7.381, 0.154, 12.925], [8.043, 3.274, 19.261], [0.388, 2.386, 14.89], [0.634, 1.39, 23.57], [5.287, 2.026, 15.501], [3.077, 4.888, 23.508], [9.696, 1.389, 22.042], [9.053, 10.248, 16.093], [5.885, 8.392, 23.57], [5.558, 3.138, 21.752], [1.199, 3.378, 18.88], [6.966, 1.47, 19.414], [9.349, 3.009, 17.728], [3.501, 10.179, 19.326], [3.035, 6.64, 21.554], [1.372, 6.442, 18.517], [5.561, 6.64, 21.755], [4.444, 1.388, 22.042], [0.636, 4.891, 23.567], [6.724, 3.37, 17.612], [8.284, 10.139, 21.559], [7.032, 10.139, 23.142], [9.694, 4.889, 22.042], [8.327, 8.389, 23.515], [5.31, 4.822, 17.948], [0.636, 8.386, 23.568], [0.284, 8.178, 18.272], [8.73, 7.091, 15.895], [4.494, 6.672, 17.917], [8.562, 6.336, 13.811], [6.769, 5.168, 19.332], [7.447, 0.225, 17.246], [8.283, 6.639, 21.559], [0.311, 6.638, 21.748], [5.884, 4.889, 23.567], [4.314, 1.458, 19.988], [2.042, 1.045, 18.952], [4.448, 4.888, 22.038], [5.883, 1.388, 23.568], [3.03, 3.134, 21.555], [3.075, 1.39, 23.518], [3.972, 4.842, 19.722], [8.28, 3.142, 21.558], [7.166, 8.454, 19.041], [5.563, 10.14, 21.749], [5.792, 8.58, 17.045], [2.345, 1.503, 11.658], [7.059, 3.065, 14.432], [9.633, 3.834, 14.008], [5.849, 1.504, 17.474], [3.682, 3.132, 15.651], [5.784, 1.161, 11.848], [2.032, 9.83, 12.106], [1.751, 1.505, 13.863], [7.781, 8.739, 15.608], [7.454, 5.505, 11.538], [4.785, 7.622, 15.241], [0.26, 4.824, 17.507], [4.042, 3.138, 17.693], [9.75, 10.13, 18.157], [1.464, 9.748, 14.264], [4.635, 10.38, 17.75]]}, "structure_after_r2SCAN": {"cell_angstrom": [10.5, 10.5, 29.0], "elements": "O O O Si O O Si Si O O O O O O Si O O Si Si O O O Si O O Si Si Si Si O O O Si Si O O O O O O O O O Si O Si O O O O O O Si Si Si O Si O Si O Si O O Si O Si Si O O O O O O O Hf O O O Hf O O O Hf O O O O Hf Hf Hf O Hf Hf Hf O Hf Hf O Hf O Hf Hf O O O Hf Hf O O O O O Hf O O O Hf O O O Hf Hf O Hf O Hf Hf O O O O O O O O O Hf O O O O O O O Ca Ca Ca O Sc Sc Ca O O O O O Ca O O Ca O", "tags": "00101011101100111000011000001111010101111000110011001100011111110000110021212221121112122211212111211121221221111212221222212111111222112222121211111111111111111", "positions_angstrom": [[1.993, 1.491, 9.024], [4.124, 2.274, 7.628], [1.776, 3.84, 15.676], [9.264, 4.665, 6.103], [8.508, 9.066, 10.283], [5.684, 2.677, 5.596], [4.524, 10.02, 9.68], [3.904, 4.114, 11.347], [7.961, 1.124, 10.184], [8.797, 4.752, 7.658], [6.165, 5.925, 13.766], [1.006, 5.833, 9.979], [2.145, 7.383, 8.088], [10.11, 0.345, 8.78], [6.337, 5.697, 10.355], [4.76, 5.34, 15.785], [3.415, 3.492, 9.911], [0.971, 0.713, 8.017], [4.201, 2.12, 6.022], [4.209, 0.537, 5.66], [8.827, 8.846, 6.113], [4.33, 2.963, 12.34], [8.643, 10.415, 9.364], [0.707, 1.694, 6.734], [6.186, 9.282, 6.092], [2.077, 8.446, 6.855], [9.853, 7.606, 6.423], [4.667, 9.713, 6.48], [8.957, 0.739, 13.246], [2.461, 4.658, 11.92], [6.993, 8.036, 12.238], [6.597, 4.659, 9.162], [0.854, 7.152, 9.052], [7.278, 6.568, 12.797], [7.365, 2.613, 7.727], [4.892, 5.36, 10.999], [4.688, 10.034, 8.069], [3.475, 8.855, 10.062], [10.542, 6.317, 15.215], [2.424, 7.243, 11.814], [0.889, 8.408, 10.108], [10.065, 7.369, 8.049], [2.804, 2.816, 5.449], [7.881, 3.848, 8.645], [4.162, 0.888, 10.391], [8.463, 2.382, 11.117], [1.689, 9.894, 7.46], [1.978, 3.761, 7.726], [0.275, 5.936, 12.492], [6.513, 7.217, 9.808], [3.549, 8.567, 6.18], [7.71, 10.076, 8.116], [2.21, 8.676, 11.055], [1.55, 5.921, 11.528], [2.926, 2.761, 8.595], [8.186, 3.61, 5.43], [1.425, 3.113, 6.34], [5.946, 9.665, 10.434], [5.615, 6.61, 15.19], [9.683, 1.731, 12.05], [7.028, 8.507, 10.682], [7.31, 2.9, 12.08], [9.975, 10.186, 13.92], [10.015, 5.652, 13.857], [9.304, 6.249, 5.687], [7.235, 2.443, 6.105], [7.643, 9.903, 6.506], [7.726, 0.898, 5.814], [8.832, 3.442, 9.914], [8.854, 1.722, 14.629], [0.268, 4.088, 5.77], [0.856, 7.983, 5.871], [8.5, 5.386, 23.407], [9.804, 8.678, 19.834], [1.956, 3.633, 23.031], [0.478, 1.35, 16.241], [8.498, 1.887, 23.403], [0.484, 10.634, 21.646], [9.871, 8.884, 21.932], [9.661, 1.94, 19.81], [10.503, 8.905, 16.183], [0.482, 3.636, 21.644], [3.318, 7.349, 19.23], [9.351, 7.101, 17.688], [9.464, 5.386, 19.787], [3.207, 10.641, 21.448], [4.481, 8.896, 19.879], [1.956, 10.634, 23.033], [1.957, 7.133, 23.027], [7.207, 7.134, 23.035], [2.259, 9.251, 18.662], [3.142, 3.4, 19.358], [4.623, 8.886, 21.929], [0.382, 2.087, 18.222], [3.251, 8.886, 23.399], [8.204, 10.755, 19.253], [8.258, 7.142, 19.43], [6.966, 6.585, 16.198], [7.203, 3.633, 23.032], [7.55, 0.224, 12.817], [8.219, 3.76, 19.157], [0.528, 2.672, 14.755], [0.808, 1.885, 23.459], [5.438, 2.452, 15.438], [3.251, 5.383, 23.397], [9.87, 1.884, 21.932], [9.186, 10.628, 16.051], [6.059, 8.888, 23.46], [5.732, 3.633, 21.641], [1.369, 3.835, 18.724], [7.143, 1.947, 19.331], [9.501, 3.465, 17.61], [3.647, 10.655, 19.23], [3.209, 7.136, 21.443], [1.566, 6.895, 18.359], [5.735, 7.136, 21.645], [4.618, 1.883, 21.932], [0.81, 5.387, 23.457], [6.867, 3.833, 17.528], [8.458, 10.634, 21.448], [7.206, 10.634, 23.031], [9.868, 5.385, 21.932], [8.501, 8.884, 23.405], [5.463, 5.285, 17.884], [0.81, 8.882, 23.458], [0.45, 8.603, 18.183], [8.872, 7.48, 15.803], [4.669, 7.163, 17.823], [8.621, 6.589, 13.738], [6.938, 5.637, 19.251], [7.578, 0.67, 17.175], [8.457, 7.134, 21.449], [0.485, 7.134, 21.638], [6.058, 5.384, 23.456], [4.492, 1.934, 19.86], [2.188, 1.518, 18.879], [4.622, 5.384, 21.927], [6.057, 1.884, 23.458], [3.204, 3.63, 21.444], [3.249, 1.886, 23.407], [4.137, 5.323, 19.615], [8.454, 3.638, 21.447], [7.334, 8.922, 18.942], [5.737, 10.635, 21.639], [5.938, 9.043, 16.932], [2.333, 1.546, 11.583], [7.226, 3.37, 14.37], [9.645, 4.117, 14.04], [5.981, 1.96, 17.448], [3.842, 3.556, 15.6], [5.806, 1.193, 11.941], [2.05, 9.86, 12.099], [1.797, 1.67, 13.741], [7.918, 9.124, 15.587], [7.474, 5.59, 11.533], [4.987, 8.033, 15.072], [0.448, 5.264, 17.366], [4.2, 3.573, 17.616], [9.902, 10.565, 18.075], [1.584, 9.941, 14.308], [4.74, 10.833, 17.617]]}, "run_times": ["melt and quench of 2 cells with the learned potential PET-MAD, 64 runs (161 atoms): 2,062 to 7,058 s each on 4 vCPUs (AMD EPYC, Intel Xeon).", "r²SCAN relaxation, 128 runs (161 atoms): 92 to 856 s each on 16 vCPUs (AMD EPYC, Intel Xeon).", "HSE06 single point, 4 runs (161 atoms): 427 to 442 s each on 16 vCPUs (AMD EPYC)."]}